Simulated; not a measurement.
{"formula": "LaScPt2Zn2", "space_group": "P-3m1", "property": "orbital make-up of the electronic states", "method": {"name": "r²SCAN, with Löwdin's projections of the states", "program": "our DFT code", "known_error": "In our tests on 61 crystals, our DFT code and VASP agreed within 0.05 eV on a centre and 1 point on a share nine times in ten, but another choice of orbitals often changes a share by 10 to 60% of itself, and typically moves a centre by 0.1 eV, or by 0.3 for an early metal's d and 0.7 for a metal's p."}, "notes": ["Our DFT code projects the states on free atoms' orbitals, made orthogonal by Löwdin's method, and our own script averages over energy, so counts and shares are approximate.", "A shell's centre is the mean energy of the middle 80% of its filled states, over all its element's atoms, and its marks are the means around their 10% and 90% points. Its count includes its share of the bonds, so a formally empty shell has one too.", "In our tests against measurement (in arXiv:1505.05245 and arXiv:2007.11150), r²SCAN put the d states of Zn and Cd 1.6 to 3.2 eV too high.", "Energies are from the Fermi level, and states are counted down to −12 eV, or −17 for La 5d, Sc 3d and Zn 3d. A shell may have gaps between its marks, so its centre is a mean and needn't be a level. Weight in a distant band can pull a mark far out, and the centre too.", "Densities of states are of both spins, and are converged to about 5%, except beside narrow peaks and in dips. Those at the Fermi level are averaged over about 0.1 eV, so beside a steep edge they take in its tail.", "The rest of the states lies in shells that aren't named, such as most elements' outer s, or in no orbital, as between the atoms. Most metals' empty p shells aren't projected on, so their neighbours' counts and shares take in part of that weight.", "The d shells of La and Sc are wide enough to take in part of the neighbours' states, so their weight in the filled states and at the Fermi level can be too high.", "The f shell of La is empty in the free atom, so its count is mixed in from other states, and its weight in the filled states and at the Fermi level depends much on the projection.", "These states are calculated without spin–orbit coupling, which would split Pt 5d."], "structure": {"cell": {"a": 4.422, "c": 6.974}, "sites": [["La", "1a", 0, 0, 0], ["Sc", "1b", 0, 0, 0.5], ["Pt", "2d", "1/3", "2/3", 0.2939], ["Zn", "2d", "1/3", "2/3", 0.6948]], "relaxed_in": "r²SCAN", "starting_structure": "a calculated one from the Alexandria database"}, "values": {"filled_shells": {"La 5d": {"electrons_per_atom": 2.3, "centre_eV": -2.38, "lower_mark_eV": -5.5, "upper_mark_eV": -0.2}, "La 4f": {"electrons_per_atom": 0.2, "centre_eV": -1.84, "lower_mark_eV": -4.4, "upper_mark_eV": -0.1}, "Sc 3d": {"electrons_per_atom": 1.9, "centre_eV": -2.49, "lower_mark_eV": -5.9, "upper_mark_eV": -0.1}, "Pt 5d": {"electrons_per_atom": 9.2, "centre_eV": -3.36, "lower_mark_eV": -4.9, "upper_mark_eV": -2.4}, "Zn 3d": {"electrons_per_atom": 9.9, "centre_eV": -7.37, "lower_mark_eV": -7.6, "upper_mark_eV": -6.9}}, "states_at_the_fermi_level_per_eV_per_atom": 0.84, "mean_states_per_eV_per_atom_in_ranges_from_the_fermi_level": {"−1.5 to 0 eV": 0.42, "−0.3 to 0 eV": 0.67, "0 to 0.3 eV": 0.7, "0 to 1.5 eV": 0.71}, "shares_at_the_fermi_level_percent": {"Sc 3d": 30, "La 5d": 23, "Pt 5d": 8, "La 4f": 3, "the rest": 35}, "states_at_the_fermi_level_per_eV_per_atom_of_its_element": {"La 5d": 1.15, "La 4f": 0.16, "Sc 3d": 1.51, "Pt 5d": 0.2, "Zn 3d": 0.01}}, "ground_state": {"method": "r²SCAN", "program": "our DFT code", "energy_above_hull_meV_per_atom": 35, "magnetic_order": "none"}, "notes_on_the_results": {"notes": ["Within 1.5 eV of the Fermi level the density of states, per eV and atom and averaged over about 0.1 eV, is highest (0.85) at +1.40 eV. Within 1.5 eV of the Fermi level it is lowest (0.22) at −1.00 eV."]}, "run_times": {"this_property": ["Our DFT code, r²SCAN single point with density of states (6 atoms, 405 k-points, 2,890-point k-mesh for the density of states): 14 s on 16 vCPUs (AMD EPYC)."]}}